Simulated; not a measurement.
{"formula": "CdGeP2", "space_group": "I-42d", "property": "the band gap in the modified Becke–Johnson potential, a semilocal stand-in for a hybrid", "method": {"name": "the mBJ potential, starting from the crystal as relaxed in r²SCAN", "program": "VASP 6.6.1", "run_in": "mBJ", "in_general": "Tran and Blaha's potential (2009) is made for gaps. It is self-consistent on the ground state's structure and magnetic order, without spin–orbit coupling. In our tests against measured gaps, it erred by 0.2 eV without bias for 29 common s–p semiconductors, where r²SCAN was 0.55 too low. mBJ averaged 0.7 too low for wide-gap insulators, 0.4 for empty d shells and 1.3 for copper(I). Open d shells can be far off. VASP gives the potential and its levels, and our own scripts find the band edges.", "caveats": ["The authors of mBJ fitted its two parameters to the measured band gaps of 23 solids, and this crystal may have been among them."]}, "structure": {"cell": {"a": 5.76, "c": 10.828}, "sites": [["Cd", "4a", 0, 0, 0], ["Ge", "4b", 0, 0, 0.5], ["P", "8d", 0.2834, 0.25, 0.125]], "relaxed_in": "r²SCAN", "starting_structure": "a measured one from the Crystallography Open Database"}, "values": {"band_gap_in_mBJ_in_eV": 1.74, "excess_of_the_least_direct_gap_over_the_band_gap_in_mBJ_in_eV": 0}, "notes_on_the_results": {"notes": ["Band gap in mBJ, by VASP, on the structure that r²SCAN gave: 1.74 eV, direct, at Γ.", "The potential's strength c, which follows from the cell's mean of |∇ρ|/ρ, is 1.22. Becke and Johnson's own potential has c = 1.", "Band gap in r²SCAN itself, by our DFT code in the ground state: 1.25 eV, direct, at Γ."]}, "run_times": {"this_calculation": ["VASP, mBJ ground state and band-edge search (8 atoms, 75 k-points): 58 s on 16 vCPUs (AMD EPYC)."]}}